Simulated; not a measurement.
{"formula": "Rb2NaLiSe2", "space_group": "Ibam", "property": "Bader charges", "method": {"name": "r²SCAN+rVV10, with Bader's analysis of the density", "program": "our DFT code", "known_error": "In our tests on over 100 crystals, our DFT code's and VASP's mean charges of an element differed by 0.01 e in the median, and by about 0.3 e at most, in perchlorates, where our DFT code's match a calculation with all the electrons."}, "notes": ["A Bader charge is not an oxidation state: in a salt it's usually smaller, and in an alloy it also counts how the atoms share the space.", "Our own script averages the atoms' charges, and gives any maximum of the density on a bond between two like atoms of a non-metal or metalloid to those atoms.", "The remaining notes are on the crystal's structure and ground state.", "The gap in r²SCAN+rVV10 is typically 20 to 30% too narrow, by our tests."], "values": {"mean_charges_e": {"Rb": 0.76, "Na": 0.81, "Li": 0.88, "Se": -1.61}, "mean_basin_volumes_Å3": {"Rb": 30.0, "Na": 9.6, "Li": 4.0, "Se": 47.6}}, "structure": {"cell": {"a": 6.714, "b": 15.108, "c": 6.67}, "sites": [["Rb", "8j", 0.2515, 0.328, 0], ["Na", "4a", 0, 0, 0.25], ["Li", "4b", 0.5, 0, 0.25], ["Se", "8j", 0.23, 0.5973, 0]], "relaxed_in": "r²SCAN+rVV10", "starting_structure": "a calculated one from the Alexandria database"}, "ground_state": {"method": "r²SCAN+rVV10", "program": "our DFT code", "energy_above_hull_meV_per_atom": 10, "magnetic_order": "none"}, "run_times": {"this_property": ["Our DFT code, r²SCAN+rVV10 single point with Bader charges (12 atoms, 120 k-points): 38 s on 4 vCPUs (Intel Xeon)."]}}